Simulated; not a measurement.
{"formula": "LaOsGe3", "space_group": "I4mm", "property": "optical response and colour of a metal", "method": {"name": "r²SCAN", "program": "dft", "known_error": "In our tests on 21 metals, its reflectance near 633 nm missed the measured one by 4 percentage points in the median, but by 19 to 28 in copper, TiN and AuAl₂, and in an earlier test by 38 in VN."}, "notes": ["The spectrum is that of independent particles, without local fields or spin–orbit coupling. The free electrons' damping isn't calculated, but taken as 0.1 eV. The transitions between bands are smeared by 0.1 eV, and their lifetimes, which would smooth peaks and dips, are left out.", "A reflectance is a flat surface's at normal incidence, and the colour is that of its mirror reflection in daylight. They and ε are means over polarisations. The film is free-standing and has that mean ε, and the sunlight is AM1.5G. The sphere is far smaller than the wavelength, and a value for a range is a mean over photon energy.", "r²SCAN misplaces the f levels of La, so the transitions from or to them are unreliable.", "The lowest plasmon is taken as the first energy at which ε₁ rises through zero with an ε₂ under 2, or under 5 if that zero is sharp. The strongest peak of energy loss can lie far higher. Over 8 eV ε₁ often grazes zero, so the plasmon can be many eV wide, and another zero could have counted. Its energy hasn't been tested against measurement."], "structure": {"cell": {"a": 4.452, "c": 10.18}, "sites": [["La", "2a", 0, 0, 0], ["Os", "2a", 0, 0, 0.3396], ["Ge", "2a", 0, 0, 0.5723], ["Ge", "4b", 0, 0.5, 0.2389]], "relaxed_in": "r²SCAN", "starting_structure": "a calculated one from the Materials Project"}, "values": {"unscreened_plasma_energy_of_free_electrons_eV": 3.74, "least_unscreened_plasma_energy_over_polarisations_eV": 3.23, "polarisation_of_plasmon_and_onset": "along c", "lowest_plasmon_eV": 15.87, "interband_onset_eV": null, "reflectance_percent": {"450 nm": 49, "550 nm": 53, "633 nm": 56, "650 nm": 55}, "permittivity_at_633_nm": {"ε1": 5.9, "ε2": 30}, "interband_ε2": {"0.5 eV": 9.1, "0.75 eV": 17, "1 eV": 30, "1.25 eV": 23, "1.5 eV": 19, "2 eV": 28, "3 eV": 16, "5 eV": 11}, "colour_CIELAB": {"L*": 78, "a*": 1, "b*": 4, "C*": 4}, "sunlight_absorbed_by_an_opaque_piece_percent": 47, "daylight_through_a_10_nm_film_percent": 20, "width_of_hyperbolic_range_eV": 0.0, "absorption_of_a_small_sphere_in_water_um2_per_um3": {"400 to 700 nm": 12, "700 to 1350 nm": 4.2}, "mean_interband_ε2_from_800_to_2500_nm": 21}, "ground_state": {"method": "r²SCAN", "program": "dft", "energy_above_hull_meV_per_atom": 0, "magnetic_order": "none"}, "notes_on_the_results": {"notes": ["The free electrons' plasma energy is 3.74 eV (3.2 across c and 4.6 along c). The plasmon is given for light polarised along c, where the crystal conducts best. That polarisation's ε₁ first rises through zero at 0.68 eV, but with an ε₂ of 35 that is too damped to count as a plasmon. The lowest zero that is sharp, or has little loss, is the plasmon at 15.87 eV.", "Up to 8 eV, the mean ε₂ of the transitions between bands has local peaks of 31 at 1.0 eV, 29 at 1.9 eV and 15 at 4.0 eV. For light polarised along c, the ε₂ of the transitions between bands is already over 1 at 0.3 eV, the lowest energy that is looked at, so no onset is given. A clear window, in which it stays under 1 just above the plasmon, is looked for only where the plasmon lies under 5 eV.", "At 633 nm, by axis, ε is 3.8 + 35i across c and 10 + 18i along c. Depending on the polarisation, it reflects 61% across c and 47% along c, a contrast of 14 points.", "The absorption of a small sphere of it in water has no strong, clear peak between 0.5 and 5 eV, but rises to 45 μm² per μm³ by 5 eV. The sphere's plasmon needs ε₁ near −3.5 and a small ε₂.", "From 4.76 eV to 5.33 eV, ε₁ is negative for one polarisation and positive for another, and that is the widest of several such stretches. But to count as hyperbolic it has to be larger in size than ε₂ in both, and no such range is 0.05 eV wide. Within that stretch it comes nearest at 5.20 eV, where ε is −2.2 + 12i across c and 1.1 + 11i along c."]}, "run_times": {"this_property": ["r²SCAN single point with independent-particle optics (5 atoms, 600 k-points, 47 empty bands): 7.5 min on 4 vCPUs (AMD EPYC)."]}}